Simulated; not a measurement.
{"formula": "GeSe", "space_group": "Fm-3m", "property": "relaxed structure and formation energy", "method": {"name": "r²SCAN", "program": "our DFT code", "known_error": "On compounds other than oxides and halides in our tests, it missed measured formation enthalpies by 0.06 eV per atom and volumes by 1.6% on average. Its competing phases and elements may have used any of our builds. Put on one zero, their energies agreed within 0.13 meV per atom in nine of ten, but about one magnetic run in fifty ended in another state."}, "notes": ["A learned potential took the relaxation's first steps, and DFT finished it. No distortion of lower symmetry was looked for, except any that an order of spins or orbitals brings, so the crystal may be unstable against one.", "The hull is built from a list of measured and predicted phases of these elements, in the same method. Most of those were relaxed by a learned potential and then loosely by DFT, which in a few left the potential's cell as it was.", "The formation energy is relative to diamond Ge and trigonal Se.", "A real form can lie above another if it is made at high pressure or temperature. DFT can also misrank two forms, as r²SCAN puts rutile above anatase, and hcp Co above bcc."], "caution": "Some of these results are doubtful; see the notes after them.", "values": {"formation_energy_eV_per_atom": -0.138, "energy_above_hull_meV_per_atom": 100, "cohesive_energy_eV_per_atom": 3.34, "band_gap_eV": 0.0, "states_at_fermi_level_per_eV_per_atom": 0.003, "unenhanced_sommerfeld_coefficient_mJ_per_K2_per_mol_of_atoms": 0.006, "density_g_per_cm3": 5.67, "volume_Å3_per_atom": 22.18, "magnetic_order": "none", "dimensions_of_bonding": 3, "is_polar": false, "nearest_neighbours_Å": {"Ge–Se": 2.81}, "neighbours": {"Ge": "6 Se at 2.81 Å [GeSe₆ octahedron]", "Se": "6 Ge at 2.81 Å"}, "shortest_distances_of_other_pairs_Å": {"Ge–Ge": 3.97}, "lowest_mixture_of_other_formulas": [{"formula": "GeSe2", "space_group": "P2_1/c", "share_of_atoms": 0.75, "formation_energy_eV_per_atom": -0.317, "structure_is_from": "the Materials Project"}, {"formula": "Ge", "share_of_atoms": 0.25}], "energy_above_that_mixture_meV_per_atom": 100}, "measured": ["Measured on GeSe (orthorhombic distorted rocksalt, Pnma): band gap 1.1 eV.", "Measured on GeSe (Pnma): band gap 1.0 eV (single crystal, optical absorption).", "Measured on GeSe (orthorhombic, Pnma): band gap 1.16 eV.", "Measured on GeSe (Pnma): cohesive energy 642 kJ/mol (heats of formation).", "Measured on GeSe (Pnma): cohesive energy 642 kJ/mol, or 3.33 eV per atom (heats of formation).", "Measured on GeSe (orthorhombic, Pnma): density 5.52 g/cm³.", "Measured on GeSe (orthorhombic, Pnma): density 5.56 g/cm³.", "Measured on GeSe (Pnma): density 5.6 g/cm³.", "Measured on GeSe (Pnma): formation enthalpy -50.3 kJ/mol (298.15 K, fluorine combustion calorimetry).", "Measured on GeSe (Pnma): formation enthalpy -50.3 kJ/mol (298.15 K).", "Measured on GeSe (Pnma): volume 22.91 Å³/atom (diffraction).", "Measured on GeSe (Pnma): volume 22.57 Å³/atom (diffraction)."], "structure": {"cell": {"a": 5.619}, "sites": [["Ge", "4a", 0, 0, 0], ["Se", "4b", 0.5, 0.5, 0.5]], "relaxed_in": "r²SCAN", "before_relaxation": {"source": "a calculated one from the Materials Project", "space_group": "Fm-3m", "cell": {"a": 5.617}, "sites": [["Ge", "4a", 0, 0, 0], ["Se", "4b", 0.5, 0.5, 0.5]]}}, "repeats": [{"of": "relaxation and ground state", "report": ["VASP relaxed GeSe again in r²SCAN, from our DFT code's structure but with its own starting spins, with VASP's own PAW files and energies of the elements. Our DFT code's values are in brackets.", "It has space group Fm-3m, with a = 5.621 Å (5.619 Å).", "Formation energy: −0.138 eV per atom (−0.138).", "Volume: 22.20 Å³ per atom (22.18).", "Gap: 0.00 eV (0.00)."], "run_times": {"this_calculation": ["The learned potential PET-OMat, finite-difference Hessian to precondition DFT's relaxation (2 atoms): 7 s on 4 vCPUs (AMD EPYC)."]}}], "notes_on_the_results": {"notes": ["The states at the Fermi level are averaged over about 0.1 eV. The mesh of k-points doesn't resolve so few, so they and the Sommerfeld coefficient are only rough.", "Through its 6 Se, Ge shares edges with 12 Ge, and corners with 6 Ge (Ge–Se–Ge 180°).", "Another structure of this formula, one from Alexandria in space group R-3m, whose strongest bonds, judged by their lengths, form layers, lies 97 meV per atom below the crystal. That structure has a formation energy of −0.234 eV per atom and 25.2 Å³ per atom, and is listed with 4 atoms in its primitive cell. On its own mesh of k-points, that structure's gap is 0.4 eV in r²SCAN (a full calculation, which looks between those k-points, may find it up to 1 eV narrower, or closed).", "Another structure of this formula, a measured one (COD 1528768) in space group Pnma, whose strongest bonds, judged by their lengths, form layers, lies 64 meV per atom below the crystal.", "The relaxed crystal is itself among the listed phases, one from the Materials Project, and the Materials Project or the COD lists a sample in its space group.", "No moments survive from a start with parallel spins.", "Any gap is under 0.05 eV, as the valence and conduction bands touch or nearly do. They are at most 0.01 eV apart.", "Its bands, in r²SCAN, touch or overlap only slightly, and that functional can close a real gap."]}, "run_times": {"relaxation_and_ground_state": ["Our DFT code, r²SCAN single point, 2 runs (2 atoms): 4 s (1,024 k-points) and 6 s (6×6×6 k-mesh, spin-polarised) on 4 vCPUs.", "Our DFT code, r²SCAN relaxation, 2 runs (2 atoms, 4 steps): 9 s (17×17×17 k-mesh) and 10 s (2,000 k-points) on 4 vCPUs (Intel Xeon).", "Our DFT code, r²SCAN single point with band energies, 3 runs (2 atoms, 8×8×8 k-mesh): from 4 s (bands at 516 k-points) to 5 s (bands at 3 k-points) on 4 vCPUs, summing to 14 s.", "Together these used 2.9 vCPU-minutes."]}}